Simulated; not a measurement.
{"formula": "Ba2CrO4", "space_group": "P2_1/c", "property": "effective masses", "method": {"name": "r²SCAN+U without spin–orbit coupling or phonons, as the bare bands' conductivity masses, averaged over each edge's carriers at 300 K", "program": "The DFT code and BoltzTraP2 26.3.1"}, "notes": ["A carrier's mass is the harmonic mean over directions.", "The distance to the next band is the least at one k-point, among the states within 0.1 eV of the edge.", "The moments are held in their order, which a real crystal may have lost at 300 K. Another order, even of nearly the same energy, can halve or double a heavy mass.", "These masses can depend strongly on the U, and with the same U two codes differed by a quarter in one of our tests. Real carriers in such a crystal may hop as small polarons, which are left out.", "Coordinates of k are in the reciprocal axes of the conventional cell.", "The remaining notes are on the crystal's structure and ground state.", "In our tests on oxides, the gap in r²SCAN with a U missed measured ones by 0.5 eV on average, and was about as often too wide as too narrow.", "r²SCAN+U can choose the wrong magnetic order, or give one to a crystal that really has none."], "caution": "Some of these results are doubtful; see the notes after them.", "values": {"electron_mass_mₑ": 1.7, "electron_masses_by_direction_mₑ": {"along b": 1.4, "at 19° from the normal to the ab plane": 1.4, "at 19° from a": 2.5}, "electron_density_of_states_mass_mₑ": 1.5, "effective_density_of_conduction_states_at_300_K_per_cm3": 4.7e+19, "conduction_bottom_at": "Γ", "distance_to_the_next_conduction_band_of_its_spin_eV": 0.14, "hole_mass_mₑ": 6.0, "hole_masses_by_direction_mₑ": {"along a": 4.1, "along b": 6.6, "normal to the ab plane": 10}, "hole_density_of_states_mass_mₑ": 5.2, "effective_density_of_valence_states_at_300_K_per_cm3": 3e+20, "valence_top_at": "zone-boundary point k = (0, 0.5, 0)", "distance_to_the_next_valence_band_of_its_spin_eV": 0.0}, "structure": {"cell": {"a": 5.973, "b": 7.636, "c": 11.802, "beta": 117.62}, "sites": [["Ba", "4e", 0.0358, -0.0024, 0.3036], ["Ba", "4e", 0.3156, 0.6533, 0.5742], ["Cr", "4e", 0.3367, 0.2184, 0.5803], ["O", "4e", 0.1476, 0.178, 0.1403], ["O", "4e", 0.2199, 0.1848, 0.9246], ["O", "4e", 0.2993, 0.5089, 0.0758], ["O", "4e", 0.3451, 0.7169, 0.3346]], "relaxed_in": "r²SCAN+U (U = 1 eV on Cr)", "starting_structure": "a guess, made by putting other elements into another crystal's structure, and relaxing or resizing it with learned potentials"}, "ground_state": {"method": "r²SCAN+U", "program": "dft", "energy_above_hull_meV_per_atom": 0, "magnetic_order": "antiferromagnetic", "kind_of_order_is_decided_in_this_method": false}, "notes_on_the_results": {"notes": ["The gap of these bands, 1.97 eV, is well under HSE06's, 3.42, but HSE06 can overstate the gaps of such compounds, so either may be the nearer.", "The remaining notes are on the crystal's structure and ground state.", "The magnetic order is undecided, since the lowest states are too close to rank with confidence.", "The gap depends on the order: in r²SCAN+U and on the same k-points, another state, with a net moment of 1.0 μB per formula unit, has a gap that is 0.12 eV narrower."], "on_the_method": {"known_error": "We have no test on magnets or on bands as narrow as its holes', whose masses depend strongly on the functional and the U, and whose real carriers often hop as small polarons."}}, "run_times": {"this_property": ["r²SCAN+U single point with band energies, 5 runs (28 atoms, 90 k-points, spin-polarised): from 72 s (bands at 40 k-points) to 4.4 min (bands at 320 k-points) on 16 vCPUs (AMD EPYC), summing to 14 min.", "BoltzTraP2, band interpolation and Boltzmann transport (28 atoms, 16 bands, 359 irreducible k-points): 6 s on 4 vCPUs (AMD EPYC).", "Together these used 3.7 vCPU-hours."]}}